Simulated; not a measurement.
{"step": "RuO(dmbd)* → Ru(dmbd)* + O*", "abbreviations": {"dmbd": "2,3-dimethylbutadiene, C6H10"}, "face": "Ru(10-11)", "about": "Part of a network of reactions for the thermal atomic layer deposition of Ru on itself. The slab was cut from the crystal at rev-vdW-DF2's lattice (a = 2.711, c = 4.276 Å), and is 6.5 Å thick, with its lowest 50% of atoms held. In rev-vdW-DF2 its surface energy is 10% above that of the lowest face that was tried, (0001). In rev-vdW-DF2's tests of this slab with Cl, CO and an adatom, a finer k-mesh than the energies' moved an energy of adsorption by up to 0.02 eV (1.0%), a wider cell (where the site was the same) by 0.008 eV (0.4%), and more held layers by 0.09 eV (4.8%), where the percentages are of those energies' mean size.", "method": "Plane-wave PAW DFT in our DFT code. rev-vdW-DF2 made the structures and vibrations, from starts that learned potentials proposed, and r²SCAN+rVV10, optB88-vdW and RPBE are single points on those structures. optB88-vdW is close kin to rev-vdW-DF2, so their agreement shows little, and RPBE has no dispersion, so it binds large fragments too weakly. A star marks what is adsorbed. Each fragment is alone in its cell on a clean face, where a film that grows is crowded and rough. Energies are electronic, with no zero-point energy unless they say so. The slab is Ru56, with its lowest 28 atoms held, in a cell of 0.93 nm² by 25 Å, with a dipole correction. Its k-mesh is 2×2 shifted for structures and 3×3 for energies, which are extrapolated from a Gaussian smearing of 0.2 eV. Each energy had a search for lower electronic states. rev-vdW-DF2's also tested for a magnet, and the other methods have spin only where it found one. Wavenumbers are with the slab held still, so by the reduced mass the stretch of a bond to one of its atoms is too low, by up to about half where that atom is much the lighter. Reactants and products are each at their lowest found, and apart, from runs that aren't among those timed here. Atoms count as bonded within 1.22 times the sum of their covalent radii plus 0.1 Å, and hollows of different stacking aren't told apart.", "search": "The learned potential PET-MAD began 18 scans and 40 guesses with the bonds half made, and refined the lowest, which it also tried at 24 other places. Another learned potential climbed from 32 copies of the lowest tops. A second search began from a low pose of RuO(dmbd)* that DFT had relaxed. DFT tried 7 of the lowest paths, and a lower one may exist. Moves between sites and conformers are taken to be faster than the step. One calculator jumped between all these structures, which is the likely cause of any warning on its trajectory's energy.", "known_errors": ["Against 15 barriers of small molecules on Ru, Rh, Ir and NiAl, derived from measurements (three are those of functionals that match molecular beams, one of them RPBE), the mean absolute error was 0.41 eV (46% of the mean size) in rev-vdW-DF2, 0.50 (55%) in r²SCAN+rVV10, 0.35 (39%) in optB88-vdW and 0.16 (18%) in RPBE. On average rev-vdW-DF2 put the 7 from the gas 0.56 eV (77%) too low, the 5 splittings on the surface 0.29 eV (31%) too low and the 3 recombinations 0.28 eV (22%) too high. In rev-vdW-DF2, 29 differences between them of over 0.2 eV (0.87 on average) were 58% off, and 86% had the right sign. So rev-vdW-DF2 missed our pass mark (0.2 eV and 25%, with differences under 50% off and 85% right in sign). RPBE met it. Trends between faces are barely tested. No measured case had a halogen, a precursor or a large ligand, or was on Mo or a silicide.", "In all 26 whole reactions that were checked against tabulated enthalpies (of metal halides, carbonyls and RuO₄), all four methods put the way from the gaseous precursor to the film too far uphill, by a mean 1.6 to 1.9 eV a molecule (47% to 57% of the mean size). Their spread doesn't show this error, and how it's shared among the steps is unknown.", "A random 162 steps were searched again on PET-MAD alone, about three times as hard and from another seed. In rev-vdW-DF2 its top was over 0.1 eV lower (about 14% of a typical barrier) in 24, and that much higher in 11. Only 10 of the lower ones were converged saddles that lead to the products, and those were at most 0.5 eV lower.", "As a test of the program alone, VASP made r²SCAN+rVV10 single points on the same structures for 1099 steps of smaller fragments without spin. Its barriers differed from our DFT code's by a mean 0.004 eV (0.6% of their mean size), and by at most 0.03."], "outcome": "The top is a saddle that was converged on DFT's forces, with a negative curvature along its mode. DFT relaxations from its two sides gave the structures before and after it. Those could stop at 0.05 eV/Å, so either may be a shelf and no true minimum.", "top_above_the_reactants_eV": {"rev-vdW-DF2": 0.2, "r²SCAN+rVV10": 0.17, "optB88-vdW": 0.21, "RPBE": 0.06, "range": "0.15 eV, 94% of their mean size (0.04 eV without RPBE)"}, "reaction_energy_eV": {"rev-vdW-DF2": -0.08, "r²SCAN+rVV10": -0.06, "optB88-vdW": -0.15, "RPBE": -0.32, "range": "0.26 eV, 170% of their mean size (0.09 eV without RPBE)", "signs": "agree"}, "rates": {"about": "By transition-state theory, at kT/h over the highest in free energy of the top and the two sides, with no tunnelling, diffusion or count of equivalent paths. Where two fragments meet, a constant is per site, and is to be multiplied by both coverages. The adsorbate's atoms vibrate harmonically on a rigid slab, with imaginary modes and those under 50 cm⁻¹ raised to that, which understates the entropy of what is loosely bound.", "°C": [200, 300, 400], "forward": {"rev-vdW-DF2_zero_point_change_to_the_top_eV": -0.03, "rev-vdW-DF2_prefactor_over_the_top_at_300_°C_per_s": "1.3e+13", "log10_rate_constant_per_s": {"rev-vdW-DF2": [11.3, 11.6, 11.9], "r²SCAN+rVV10": [11.6, 11.9, 12.1], "optB88-vdW": [11.1, 11.5, 11.8], "RPBE": [12.7, 12.8, 12.9], "range": [1.6, 1.3, 1.1], "range_without_RPBE": [0.5, 0.4, 0.3]}}, "backward": {"rev-vdW-DF2_zero_point_change_to_the_top_eV": -0.05, "rev-vdW-DF2_prefactor_over_the_top_at_300_°C_per_s": "2.8e+12", "log10_rate_constant_per_s": {"rev-vdW-DF2": [10.1, 10.5, 10.8], "r²SCAN+rVV10": [10.5, 10.9, 11.1], "optB88-vdW": [9.1, 9.7, 10.1], "RPBE": [8.9, 9.5, 10.0], "range": [1.6, 1.4, 1.1], "range_without_RPBE": [1.4, 1.2, 1.0]}}}, "in_rev-vdW-DF2": {"apart": {"RuO(dmbd)*": "Ru to 4 Ru; C to 2 Ru; C to 1 Ru (×3); O to 2 Ru", "Ru(dmbd)*": "Ru to 4 Ru; C to 2 Ru; C to 1 Ru", "O*": "O to 3 Ru"}, "along_the_path": {"before": {"eV_against_the_top_on_the_structures_mesh": -0.04, "parting_Ru1–O18_Å": 2.07, "bonded": "Ru to 4 Ru; C to 1 Ru; C to 3 Ru; O to 2 Ru"}, "top": {"eV_against_the_top_on_the_structures_mesh": 0.0, "parting_Ru1–O18_Å": 2.33, "bonded": "Ru to 4 Ru; C to 1 Ru; C to 3 Ru; O to 3 Ru"}, "after": {"eV_against_the_top_on_the_structures_mesh": -0.05, "parting_Ru1–O18_Å": 2.76, "bonded": "Ru to 4 Ru; C to 1 Ru; C to 3 Ru; O to 3 Ru"}}, "at_the_top": {"bonds_to_the_slab_Å": {"Ru1–Ru(s)": [2.46, 2.51, 2.63, 2.65], "C10–Ru(s)": [2.24], "C11–Ru(s)": [2.26, 2.34, 2.49], "O18–Ru(s)": [2.02, 2.03, 2.33]}, "own_bonds_Å": {"Ru1–C2": 2.11, "Ru1–C5": 2.15, "C2–C5": 1.44, "C5–C6": 1.51, "C5–C10": 1.48, "C10–C11": 1.46, "C10–C14": 1.51, "Ru1–O18": 2.33}, "bader_charge_e": -0.94, "bader_charges_e": {"Ru1": 0.36, "C2": -0.17, "C5": -0.08, "C6": 0.02, "C10": -0.07, "C11": -0.28, "C14": 0.02, "O18": -0.9}, "work_function_eV": {"clean": 5.2, "with_it": 4.17}, "d_band_centre_of_the_bonded_atoms_when_clean_eV": -1.38, "largest_move_of_a_slab_atom_Å": 0.16, "wavenumbers_cm-1": "104i 54 88 99 131 159 172 186 205 222 253 289 319 328 383 416 444 451 491 500 563 658 671 696 861 868 938 954 975 991 1004 1032 1128 1184 1270 1283 1331 1341 1354 1400 1419 1421 1436 1442 2521 2768 2779 2892 2914 2939 3011 3015 3022 3089", "structure_Å": "Ru1 0.00 0.00 1.55; C2 -0.23 -0.49 3.59; H3 0.05 0.30 4.30; H4 0.29 -1.44 3.75; C5 -1.53 -0.43 2.99; C6 -2.43 0.74 3.35; H7 -3.16 0.42 4.12; H8 -1.84 1.57 3.76; H9 -3.00 1.13 2.49; C10 -2.12 -1.62 2.34; C11 -3.39 -1.51 1.64; H12 -4.02 -0.61 1.87; H13 -4.05 -2.43 1.75; C14 -1.72 -2.99 2.85; H15 -2.07 -3.13 3.89; H16 -0.63 -3.15 2.82; H17 -2.20 -3.80 2.25; O18 2.05 1.10 1.36; Ru(s) 0.94 1.42 -0.30; Ru(s) 0.88 -1.44 -0.25; Ru(s) -1.68 1.40 0.06; Ru(s) -1.70 -1.43 0.14; Ru(s) -3.95 -0.02 -0.27; Ru(s) -3.97 -2.75 -0.26; Ru(s) 3.13 2.69 0.05; Ru(s) 3.12 0.01 0.03"}}, "run_times": ["a search for a fragment's poses with the learned potential PET-MAD (74 atoms): 1,072 s on 16 vCPUs (Intel Xeon).", "a search for a step's saddles with the learned potential PET-MAD, 2 runs (74 atoms): 396 to 819 s each on 16 vCPUs (AMD EPYC).", "rev-vdW-DF2 search for a saddle and its ends in our DFT code, with the learned potential PET-MAD choosing the steps, 3 runs (74 atoms): 491 to 745 s each on 16 vCPUs (AMD EPYC, Intel Xeon).", "rev-vdW-DF2 relaxation of a slab in our DFT code (56 atoms): 27 s on 16 vCPUs (AMD EPYC).", "rev-vdW-DF2 single point on a slab in our DFT code, with a search for lower electronic states, 3 runs (56 to 74 atoms): 19 to 386 s each on 16 vCPUs (AMD EPYC).", "r²SCAN+rVV10 single point on a slab in our DFT code, with a search for lower electronic states, 2 runs (56 to 74 atoms): 107 to 213 s each on 16 vCPUs (AMD EPYC, Intel Xeon).", "optB88-vdW single point on a slab in our DFT code, with a search for lower electronic states, 2 runs (56 to 74 atoms): 64 to 68 s each on 16 vCPUs (AMD EPYC, Intel Xeon).", "RPBE single point on a slab in our DFT code, with a search for lower electronic states, 2 runs (56 to 74 atoms): 29 to 57 s each on 16 vCPUs (AMD EPYC).", "searches for saddles and their ends with a learned potential, and not DFT (74 atoms): 28 s on one shared H100.", "rev-vdW-DF2 force constants of an adsorbate by finite differences in our DFT code, 3 runs (74 atoms): 621 to 1,529 s each on 16 vCPUs (Intel Xeon)."]}